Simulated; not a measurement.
{"formula": "Sr2V3O9", "space_group": "P2_1/c", "property": "effective masses", "method": {"name": "r²SCAN+U without spin–orbit coupling or phonons, as the bare bands' conductivity masses, averaged over each edge's carriers at 300 K", "program": "The DFT code and BoltzTraP2 26.3.1"}, "notes": ["A carrier's mass is the harmonic mean over directions.", "The distance to the next band is the least at one k-point, among the states within 0.1 eV of the edge.", "The moments are held in their order, which a real crystal may have lost at 300 K. Another order, even of nearly the same energy, can halve or double a heavy mass.", "Values are capped at 50 mₑ. A heavier mass is only rough, and the interpolation's noise can make it far too light.", "These masses can depend strongly on the U, and with the same U two codes differed by a quarter in one of our tests. Real carriers in such a crystal may hop as small polarons, which are left out.", "The remaining notes are on the crystal's structure and ground state.", "r²SCAN+U can choose the wrong magnetic order, or give one to a crystal that really has none.", "A U can give moments to a compound with one d electron that really has none, as it does the metal SrVO₃, and VO₂, whose ions really pair."], "caution": "Some of these results are doubtful; see the notes after them.", "structure": {"cell": {"a": 6.96, "b": 16.252, "c": 7.291, "beta": 116.02}, "sites": [["Sr", "4e", 0.2479, 0.1254, 0.5004], ["Sr", "4e", 0.2497, 0.5483, 0.4968], ["V", "4e", 0.2492, 0.579, 0.9988], ["V", "4e", 0.25, 0.7445, 0.717], ["V", "4e", 0.2511, 0.1601, 0.0014], ["O", "4e", 0.0527, 0.2232, 0.8328], ["O", "4e", 0.0537, 0.5192, 0.8362], ["O", "4e", 0.1419, 0.0973, 0.1154], ["O", "4e", 0.1546, 0.6403, 0.1405], ["O", "4e", 0.2427, 0.7126, 0.4993], ["O", "4e", 0.3492, 0.6384, 0.8587], ["O", "4e", 0.3638, 0.0989, 0.8878], ["O", "4e", 0.4399, 0.518, 0.1626], ["O", "4e", 0.444, 0.2257, 0.1688]], "relaxed_in": "r²SCAN+U (U = 1 eV on V)", "starting_structure": "a calculated one from the Alexandria database"}, "values": {"electron_mass_mₑ": 3.3, "electron_masses_by_direction_mₑ": {"along c": 1.2, "along b": 17, "normal to the bc plane": "over 50"}, "electron_density_of_states_mass_mₑ": 4.9, "effective_density_of_conduction_states_at_300_K_per_cm3": 2.7e+20, "distance_to_the_next_conduction_band_of_its_spin_eV": 0.0, "hole_mass_mₑ": "over 50", "hole_masses_by_direction_mₑ": {"at 6° from the normal to the bc plane": 36, "along b": "over 50", "at 6° from c": "over 50"}, "hole_density_of_states_mass_mₑ": 17, "effective_density_of_valence_states_at_300_K_per_cm3": 1.8e+21, "distance_to_the_next_valence_band_of_its_spin_eV": 0.0}, "ground_state": {"method": "r²SCAN+U", "program": "dft", "energy_above_hull_meV_per_atom": 0, "magnetic_order": "antiferromagnetic"}, "notes_on_the_results": {"notes": ["Electrons: 1.18 mₑ along c, 17.3 along b and 530 normal to the bc plane, with a harmonic mean of 3.32. Their density-of-states mass, with all bands and valleys, is 4.93 mₑ. At the edge's own wavevector, the next band of its spin lies 0.04 eV higher. Among the states within 0.1 eV of the edge, that vertical distance falls to zero.", "Holes: 35.6 mₑ at 6° from the normal to the bc plane, 89 along b and 340 at 6° from c, with a harmonic mean of 71. Their density-of-states mass, with all bands and valleys, is 17.2 mₑ. At the edge's own wavevector, the next band of its spin lies 0.03 eV lower. Among the states within 0.1 eV of the edge, that vertical distance falls to zero.", "The gap of these bands, 1.57 eV, is well under HSE06's, 3.10, but HSE06 can overstate the gaps of such compounds, so either may be the nearer.", "The magnetic cell is twice as large as the crystal's primitive cell. That folds the bands, so the next band can be the same one, brought from another wavevector."], "on_the_method": {"known_error": "We have no test on magnets or on bands as narrow as its electrons' and holes', whose masses depend strongly on the functional and the U, and whose real carriers often hop as small polarons."}}, "run_times": {"this_property": ["r²SCAN+U single point with band energies, 10 runs (112 atoms, 36 k-points, spin-polarised): from 2.7 min (bands at 17 k-points) to 11 min (bands at 108 k-points) on 16 vCPUs (AMD EPYC), summing to 85 min.", "BoltzTraP2, band interpolation and Boltzmann transport (112 atoms, 20 bands, 301 irreducible k-points): 6 s on 4 vCPUs (AMD EPYC).", "Together these used 23 vCPU-hours."]}}